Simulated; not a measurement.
{"series": "decomposition of an adsorbed fragment, as the site changes (reaction: SH* → S* + H*; crystal: Ge; face: (001)-2×1; cover of the other sites: none; other atom's group: H)", "what_changes": "the site", "about": "These values are gathered from the members' own records, and the series may have further members that aren't given here. A pair of members is compared in the methods that have both. The methods disagree on it if two put it in opposite orders, each by more than any stated margin, and it's otherwise too close to tell if one is within that margin. Signs are counted likewise. A percentage is null where the mean size is within the margin. Agreement between methods doesn't show that they're right.", "quantities": [{"quantity": "the barrier from the lowest earlier minimum on the surface to the saddle, in eV", "methods_and_checks": ["Plane-wave PAW DFT on slabs in the DFT code, with no zero-point terms. A learned potential proposed the structures, r²SCAN+rVV10 converged them, and any other method is a single point on those. This sort of step missed our check against measurements. Against a barrier that we estimated from the measured lifetime of SiH₃ on Si(001) and an assumed prefactor, with zero-point terms added and the lowest of our mechanisms, r²SCAN+rVV10 was 0.34 eV too low (36% of its size). On the same structures the error was 0.34 eV (37%) in HSE06-D3(BJ), 0.53 eV (56%) in rev-vdW-DF2, 0.40 eV (43%) in RPBE. RPBE has no dispersion term, so can put a state that dispersion binds, as it does a large adsorbed molecule, far too high. The methods' agreement is therefore also counted without it."], "members": [{"member": "at neighbouring atoms of two dimers in one row (Ge–SH and Ge–H)", "note": "Its own record lists a doubt.", "r²SCAN+rVV10": 1.14, "HSE06-D3(BJ)": 1.33, "rev-vdW-DF2": 1.13, "RPBE": 1.19}, {"member": "at the two atoms of one dimer (Ge–SH and Ge–H)", "note": "Its own record lists a doubt. ", "r²SCAN+rVV10": 1.11, "HSE06-D3(BJ)": 1.28, "rev-vdW-DF2": 1.15, "RPBE": 1.22}], "agreement": {"margin": 0.03, "all methods but RPBE": {"on_each_member's_sign": {"agree": 2, "disagree": 0}, "on_each_pair's_order": {"agree": 0, "disagree": 0, "too_close_to_tell": 1}}, "all methods": {"on_each_member's_sign": {"agree": 2, "disagree": 0}, "on_each_pair's_order": {"agree": 0, "disagree": 0, "too_close_to_tell": 1}}, "HSE06-D3(BJ) against r²SCAN+rVV10": {"on_each_member's_sign": {"agree": 2, "disagree": 0}, "on_each_pair's_order": {"agree": 0, "disagree": 0, "too_close_to_tell": 1}, "mean_difference": 0.18, "mean_absolute_difference_as_percent_of_the_mean_size": 16.0, "mean_absolute_difference_in_changes_between_members_as_percent_of_their_mean_size": null}, "rev-vdW-DF2 against r²SCAN+rVV10": {"on_each_member's_sign": {"agree": 2, "disagree": 0}, "on_each_pair's_order": {"agree": 0, "disagree": 0, "too_close_to_tell": 1}, "mean_difference": 0.015, "mean_absolute_difference_as_percent_of_the_mean_size": 2.2, "mean_absolute_difference_in_changes_between_members_as_percent_of_their_mean_size": null}, "RPBE against r²SCAN+rVV10": {"on_each_member's_sign": {"agree": 2, "disagree": 0}, "on_each_pair's_order": {"agree": 0, "disagree": 0, "too_close_to_tell": 1}, "mean_difference": 0.08, "mean_absolute_difference_as_percent_of_the_mean_size": 7.1, "mean_absolute_difference_in_changes_between_members_as_percent_of_their_mean_size": null}}}, {"quantity": "the largest rise on the whole way from the reactants to the products, any desorption included, in eV", "methods_and_checks": ["Plane-wave PAW DFT on slabs in the DFT code, with no zero-point terms. A learned potential proposed the structures, r²SCAN+rVV10 converged them, and any other method is a single point on those. This sort of step missed our check against measurements. Against a barrier that we estimated from the measured lifetime of SiH₃ on Si(001) and an assumed prefactor, with zero-point terms added and the lowest of our mechanisms, r²SCAN+rVV10 was 0.34 eV too low (36% of its size). On the same structures the error was 0.34 eV (37%) in HSE06-D3(BJ), 0.53 eV (56%) in rev-vdW-DF2, 0.40 eV (43%) in RPBE. RPBE has no dispersion term, so can put a state that dispersion binds, as it does a large adsorbed molecule, far too high. The methods' agreement is therefore also counted without it."], "members": [{"member": "at neighbouring atoms of two dimers in one row (Ge–SH and Ge–H)", "note": "Its own record lists a doubt.", "r²SCAN+rVV10": 1.14, "HSE06-D3(BJ)": 1.33, "rev-vdW-DF2": 1.13, "RPBE": 1.19}, {"member": "at the two atoms of one dimer (Ge–SH and Ge–H)", "note": "Its own record lists a doubt. ", "r²SCAN+rVV10": 1.11, "HSE06-D3(BJ)": 1.28, "rev-vdW-DF2": 1.15, "RPBE": 1.22}], "agreement": {"margin": 0.03, "all methods but RPBE": {"on_each_member's_sign": {"agree": 2, "disagree": 0}, "on_each_pair's_order": {"agree": 0, "disagree": 0, "too_close_to_tell": 1}}, "all methods": {"on_each_member's_sign": {"agree": 2, "disagree": 0}, "on_each_pair's_order": {"agree": 0, "disagree": 0, "too_close_to_tell": 1}}, "HSE06-D3(BJ) against r²SCAN+rVV10": {"on_each_member's_sign": {"agree": 2, "disagree": 0}, "on_each_pair's_order": {"agree": 0, "disagree": 0, "too_close_to_tell": 1}, "mean_difference": 0.18, "mean_absolute_difference_as_percent_of_the_mean_size": 16.0, "mean_absolute_difference_in_changes_between_members_as_percent_of_their_mean_size": null}, "rev-vdW-DF2 against r²SCAN+rVV10": {"on_each_member's_sign": {"agree": 2, "disagree": 0}, "on_each_pair's_order": {"agree": 0, "disagree": 0, "too_close_to_tell": 1}, "mean_difference": 0.015, "mean_absolute_difference_as_percent_of_the_mean_size": 2.2, "mean_absolute_difference_in_changes_between_members_as_percent_of_their_mean_size": null}, "RPBE against r²SCAN+rVV10": {"on_each_member's_sign": {"agree": 2, "disagree": 0}, "on_each_pair's_order": {"agree": 0, "disagree": 0, "too_close_to_tell": 1}, "mean_difference": 0.08, "mean_absolute_difference_as_percent_of_the_mean_size": 7.1, "mean_absolute_difference_in_changes_between_members_as_percent_of_their_mean_size": null}}}, {"quantity": "the reaction energy, in eV", "methods_and_checks": ["Plane-wave PAW DFT on slabs in the DFT code, with no zero-point terms. A learned potential proposed the structures, r²SCAN+rVV10 converged them, and any other method is a single point on those. This sort of step missed our check against measurements. Against a barrier that we estimated from the measured lifetime of SiH₃ on Si(001) and an assumed prefactor, with zero-point terms added and the lowest of our mechanisms, r²SCAN+rVV10 was 0.34 eV too low (36% of its size). On the same structures the error was 0.34 eV (37%) in HSE06-D3(BJ), 0.53 eV (56%) in rev-vdW-DF2, 0.40 eV (43%) in RPBE. RPBE has no dispersion term, so can put a state that dispersion binds, as it does a large adsorbed molecule, far too high. The methods' agreement is therefore also counted without it."], "members": [{"member": "at neighbouring atoms of two dimers in one row (Ge–SH and Ge–H)", "note": "Its own record lists a doubt.", "r²SCAN+rVV10": -0.18, "HSE06-D3(BJ)": 0.0, "rev-vdW-DF2": -0.02, "RPBE": 0.11}, {"member": "at the two atoms of one dimer (Ge–SH and Ge–H)", "note": "Its own record lists a doubt.", "r²SCAN+rVV10": 0.0, "HSE06-D3(BJ)": 0.06, "rev-vdW-DF2": -0.01, "RPBE": 0.18}], "agreement": {"margin": 0.03, "all methods but RPBE": {"on_each_member's_sign": {"agree": 0, "disagree": 0, "too_close_to_tell": 2}, "on_each_pair's_order": {"agree": 0, "disagree": 0, "too_close_to_tell": 1}}, "all methods": {"on_each_member's_sign": {"agree": 0, "disagree": 1, "too_close_to_tell": 1}, "on_each_pair's_order": {"agree": 0, "disagree": 0, "too_close_to_tell": 1}}, "HSE06-D3(BJ) against r²SCAN+rVV10": {"on_each_member's_sign": {"agree": 0, "disagree": 0, "too_close_to_tell": 2}, "on_each_pair's_order": {"agree": 1, "disagree": 0}, "mean_difference": 0.12, "mean_absolute_difference_as_percent_of_the_mean_size": 133.3, "mean_absolute_difference_in_changes_between_members_as_percent_of_their_mean_size": 66.7}, "rev-vdW-DF2 against r²SCAN+rVV10": {"on_each_member's_sign": {"agree": 0, "disagree": 0, "too_close_to_tell": 2}, "on_each_pair's_order": {"agree": 0, "disagree": 0, "too_close_to_tell": 1}, "mean_difference": 0.075, "mean_absolute_difference_as_percent_of_the_mean_size": 94.4, "mean_absolute_difference_in_changes_between_members_as_percent_of_their_mean_size": 94.4}, "RPBE against r²SCAN+rVV10": {"on_each_member's_sign": {"agree": 0, "disagree": 1, "too_close_to_tell": 1}, "on_each_pair's_order": {"agree": 1, "disagree": 0}, "mean_difference": 0.235, "mean_absolute_difference_as_percent_of_the_mean_size": 261.1, "mean_absolute_difference_in_changes_between_members_as_percent_of_their_mean_size": 61.1}}}]}